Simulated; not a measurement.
{"formula": "Ca2Sb", "space_group": "I4/mmm", "property": "surface energy and work function", "of": {"face": "(1 0 3)", "termination": "half a plane of Ca, with Ca at 0.09 Å and Sb at 1.47 Å beneath it as cut"}, "method": {"name": "r²SCAN+rVV10 on a slab", "program": "dft", "known_error": "In our r²SCAN tests, work functions were 0.2 eV too low on average and up to 0.7 (37 faces of 16 crystals), and five elements' mean surface energies within 21% of measurement; compounds' are untested."}, "notes": ["The surface stress is rough: in our test on one face of a metal, it went from 0.8 to 1.9 N/m with the mesh and the thickness.", "The cut leaves half of one plane on each side, and a face that ends in a whole plane can have very different values.", "The cut breaks 19.3 Ca–Ca (3.35 to 3.76 Å) and 15.4 Ca–Sb (3.27 to 3.42 Å) bonds per nm², for the two new faces together.", "The slab is bare and stoichiometric. A learned potential (PET-OMat) chose its cut and starting positions, from which r²SCAN+rVV10 relaxed it. A reconstruction may have been missed, and no other thickness was tried.", "The values leave out spin–orbit coupling."], "caution": "The crystal's structure or ground state is in some doubt; see the notes after the results.", "values": {"surface_energy_J_per_m2": 0.88, "work_function_eV": 2.15, "tensile_surface_stress_averaged_over_directions_N_per_m": 0.2, "outer_atoms_move_out_from_slab_middle_A": {"Ca": -0.02}}, "structure": {"cell": {"a": 4.74, "c": 16.645}, "sites": [["Ca", "4c", 0, 0.5, 0], ["Ca", "4e", 0, 0, 0.1752], ["Sb", "4e", 0, 0, 0.3644]], "relaxed_in": "r²SCAN+rVV10", "starting_structure": "a calculated one from the Materials Project", "slab": {"atoms": 48, "thickness_A": 14.4, "surface_cell": {"a": 9.48, "b": 11.2, "gamma": 102.2}}}, "ground_state": {"method": "r²SCAN+rVV10", "program": "dft", "energy_above_hull_meV_per_atom": 0, "magnetic_order": "none"}, "notes_on_the_results": {"notes": ["The slab has a gap of 0.18 eV, at whose middle the Fermi level is taken.", "Another cut of this face gives 0.91 J/m², as the mean of its two sides.", "The remaining notes are on the crystal's structure and ground state.", "In r²SCAN+rVV10, a gap as narrow as this crystal's is often half the real one, or less."]}, "run_times": {"this_property": ["The learned potential PET-OMat, first guess at the structure, which DFT may not use (6 atoms): 12 s on 4 vCPUs (AMD EPYC).", "The learned potential PET-OMat, screening and relaxations of candidate slabs, 3 runs (at most 128 atoms): from 25 s (1 face) to 2.3 min (12 faces) on 16 vCPUs (AMD EPYC), summing to 3.3 min.", "r²SCAN+rVV10 relaxation in a fixed cell, 5 runs (cell with vacuum): from 13 s (12 atoms, 64 k-points, 4 steps) to 2.9 min (48 atoms, 16 k-points, 6 steps) on 16 vCPUs, summing to 7.3 min.", "r²SCAN+rVV10 single point, 8 runs: from 19 s (12 atoms, 144 k-points, cell with vacuum) to 2.3 min (48 atoms, 30 k-points, cell with vacuum) on 16 vCPUs, summing to 9.9 min.", "r²SCAN+rVV10 single point, 2 runs (6 atoms): 32 s (1,152 k-points) and 1.8 min (1,080 k-points) on 4 vCPUs.", "r²SCAN+rVV10 single point with band energies, 4 runs (cell with vacuum): from 24 s (12 atoms, 144 k-points, bands at 17 k-points) to 3.0 min (48 atoms, 30 k-points, bands at 14 k-points) on 16 vCPUs (Intel Xeon), summing to 7.1 min.", "Together these used 7.5 vCPU-hours.", "These runs were for 5 cuts of its faces together."]}}